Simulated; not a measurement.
{"formula": "CuBr", "space_group": "F-43m", "property": "the elastic constants, and the bulk, shear and Young's moduli", "method": {"name": "small strains, starting from the crystal as relaxed in r²SCAN+D3", "program": "our DFT code", "run_in": "r²SCAN+D3", "as_run": ["Our DFT code strained the relaxed crystal, in r²SCAN+D3."], "in_general": "The cell is strained slightly along each independent direction, its atoms are relaxed, and the elastic constants are read from the stresses, in the ground state's own method and magnetic order. The moduli are Hill's means for a dense polycrystal at 0 K. They say how a perfect crystal gives at first, and nothing of when it yields or breaks. Our DFT code, VASP or ABINIT gives the forces and stresses, and our own scripts fit the constants to them. Outside our DFT code they also relax the atoms, and they correct VASP's stress for its cutoff."}, "notes": ["Our DFT code strained the relaxed crystal, in r²SCAN+D3."], "structure": {"cell": {"a": 5.617}, "sites": [["Cu", "4a", 0, 0, 0], ["Br", "4c", 0.25, 0.25, 0.25]], "relaxed_in": "r²SCAN+D3", "starting_structure": "a measured one from the Crystallography Open Database"}, "values": {"bulk_modulus_in_GPa": 53, "shear_modulus_in_GPa": 11, "Young's_modulus_in_GPa": 31}, "notes_on_the_results": {"notes": ["Elastic constants in GPa (atoms relaxed under strains of about 1%): C₁₁ = 60.6, C₁₂ = 49.0, C₄₄ = 16.5.", "A polycrystal, by Hill's mean: bulk modulus 52.9 GPa, shear modulus 10.9 GPa, Young's modulus 30.6 GPa, Poisson's ratio 0.40."]}, "run_times": {"this_calculation": ["Our DFT code, r²SCAN+D3 relaxation in a fixed cell for the elastic constants, 2 runs (2 atoms, 11×11×11 k-mesh, 3 steps): 19 to 53 s each on 4 vCPUs (Intel Xeon)."]}}